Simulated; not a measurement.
{"formula": "BaSi2", "space_group": "Pnma", "property": "barrier to an atom's migration", "of": {"atom": "Ba", "mechanism": "vacancy", "path": "the easiest"}, "method": {"name": "r²SCAN in a supercell, on paths from nudged elastic bands in the learned potential PET-MAD", "program": "The DFT code, with UPET 0.3.1 and ASE 3.30 for the paths", "known_error": ""}, "notes": ["The barrier is the least energy, above the lowest form of one isolated vacancy, at which the hops that were found join into an endless path. The energy to make the vacancy, its binding to other defects, and zero-point motion are left out.", "The supercell has 48 atoms and repeats every 11.3 Å, with the crystal's lattice held. The supercell is neutral, but its vacancy may pass charge to the crystal's bands, and a real one may be charged.", "The potential's own figures and the size corrections come from structures that the learned potential PET-MAD relaxed and DFT didn't. The potential was trained on r²SCAN.", "Each energy has its own size correction, for the strain between the defect and its periodic copies, which the potential finds in a cell of 288 atoms.", "For such a defect a potential can be much farther from DFT than for a simple ion in a salt.", "An element's sites are numbered in the order in which the structure lists them.", "The search follows a limited number of forms and hops, and can miss a lower path.", "Fixed settings of the search for hops, unless a run says otherwise: BFGS relaxes the defect's forms to 0.015 eV/Å or for 150 steps, whichever comes first. Each hop is first relaxed halfway along, in up to 5 of the roomiest ways past the atoms in between. Only hops that may bear on a barrier, and a few more, get a band, by one of those ways. Another way gets one only if its middle lies below that band's top, so a lower way can be missed. A band starts with 5 to 9 images between its ends, and has springs of 1 eV/Å² and the improved tangent. FIRE moves it to 0.3 eV/Å or for 25 steps, and then, with its top image climbing and looser limits for the others, to 0.04 eV/Å or for 80 steps. A band that passes a resting place is split there. A top image that hasn't settled is then moved on its own, by BFGS. A hop is given up if its ends relax to other places, if over 0.12 eV/Å is left on its top image, or if an atom jumps over 2.2 Å between images. In a larger cell BFGS relaxes each form and saddle to 0.01 eV/Å or for 110 steps, with a saddle kept from moving along its unstable mode, or along its band if none is found. It counts as lost there if its fastest atom's distance to one of its 4 nearest neighbours changes by over 0.3 Å. Any band still running 120 minutes into the search is stopped, and so is any relaxation at 180 minutes.", "Fixed settings of the denser bands in PET-MAD: up to 12 hops that still have no saddle, and may decide the easiest path or the barrier that was asked for, get such bands from two starts, and keep the lower. Those have 7 to 35 images between their ends, whatever number the run has set, and springs of 5 eV/Å². FIRE moves them whole for up to 250 steps, and only then do their top images climb, by BFGS. They are given up 220 minutes into the search, and in this potential the search's other two limits on time are 180 minutes longer than usual.", "Fixed settings of DFT's correction of a hop: it takes up to 10 quasi-Newton steps, which start from the potential's force constants and move no atom over 0.2 Å. They end once the next is predicted to change the energy by under 0.02 eV, or 0.06 after the last that is allowed, and that change is added. A saddle whose first forces reach 0.15 eV/Å (rms) is also tested by a step off it, if any step is left."], "caution": "Some of these results are doubtful; see the notes after them.", "structure": {"cell": {"a": 9.019, "b": 6.762, "c": 11.604}, "sites": [["Ba", "4c", 0.0142, 0.25, 0.1922], ["Ba", "4c", 0.3418, 0.25, 0.9047], ["Si", "4c", 0.1981, 0.25, 0.4668], ["Si", "4c", 0.4141, 0.25, 0.5897], ["Si", "8d", 0.1948, 0.0733, 0.6446]], "relaxed_in": "r²SCAN", "starting_structure": "a measured one from the Crystallography Open Database"}, "values": {"barrier_eV": 1.18, "path_crosses_the_crystal": "in the bc plane", "hops_calculated_in_DFT": [{"between": "Ba1 and Ba2", "length_Å": 4.38, "saddle_above_the_lowest_form_eV": 1.18}], "energy_above_the_lowest_form_eV": {"Ba1": 0.0, "Ba2": 0.13}, "neighbours_of_the_moving_atom": {"at_the_limiting_saddle": "5 Si at 3.11 to 3.47 Å, 3 more Si at 3.81 to 4.24 Å and 4 Ba at 4.35 to 4.98 Å", "nearest_other_atom_there": "Si at 4.47 Å", "nearest_Si_there_had_they_not_moved": "2.25 to 3.55 Å", "nearest_Si_when_it_is_on_its_lattice_site": "11 at 3.45 to 3.86 Å"}, "size_correction_in_the_barrier_eV": 0.04, "by_the_learned_potential_alone": {"barrier_eV": 1.14, "energies_along_the_limiting_hop_without_size_correction_eV": [0.02, 0.22, 0.64, 0.97, 1.1, 0.89, 0.51, 0.16, 0.0], "limiting_hop_bows_by_Å": 0.5}}, "ground_state": {"method": "r²SCAN", "program": "dft", "energy_above_hull_meV_per_atom": 0, "magnetic_order": "none"}, "notes_on_the_results": {"notes": ["As the potential relaxes it, without DFT, the vacancy is lowest at Ba2. It is 0.03 eV higher at Ba1.", "The potential's figures are counted from its own lowest form, which it puts 0.03 eV below the one that is lowest in r²SCAN.", "The path that was followed crosses the crystal along b. With other hops, which only the potential followed here and puts no higher than the limiting one, a path crosses the crystal in the bc plane.", "With the vacancy at rest the supercell has an empty level that is no higher than the top of the crystal's valence band, so the vacancy itself is probably charged.", "The supercell's net moment is 2.0 μB with the vacancy at rest, and 2.0 at the saddle. Each was started from one pattern of spins, and other states of the spins or orbitals, which weren't searched, could shift the barrier.", "On the potential's vacancy and saddle, r²SCAN found forces of 0.16 eV/Å (rms). Relaxing them in r²SCAN moved atoms by up to 0.14 Å. That took 1 step for the vacancy and 1 step for the saddle.", "Of 11 candidate hops, the potential has a finished band for 3. The search dropped 1 of the 11 beforehand, for lying over about 5 eV halfway or for sliding to another resting place. With no correction for the cell's size, it has the limiting hop's top at 1.10 eV. The lowest hops that this calculation left to the potential are one from Ba1 to Ba2, of 4.46 Å in the ac plane, with its top at 0.97 eV; one from Ba1 to Ba2, of 4.80 Å, at 1.46 eV. Those with no finished band include one from Ba1 to Ba2, of 4.93 Å along ⟨102⟩, whose roughly relaxed middle lies at 2.30 eV.", "Joining hops into one network in all three directions takes 1.23 eV, by a calculation that rests partly on structures which only the potential relaxed.", "In the supercell the potential has 1.10 eV for the saddle that limits its own easiest path, and on the same structures, with no atom moved, a second potential, PET-OMat, has 0.86 eV.", "The remaining notes are on the crystal's structure and ground state.", "The crystal's relaxation moved far from the starting structure.", "At its size, the gap in r²SCAN is typically 20 to 40% too narrow, by our tests, and can be under half the real one."]}, "run_times": {"this_property": ["The learned potential PET-MAD, relaxations and nudged elastic bands for a vacancy's hops, then single points of the smaller cell in PET-OMat (47 atoms, at least 3 paths, minima and saddles relaxed again with 287 atoms): 8.2 min on 16 vCPUs (AMD EPYC).", "The learned potential PET-MAD, finite-difference Hessian to precondition DFT's steps, 3 runs (47 atoms): 34 to 39 s each on 4 vCPUs (AMD EPYC), summing to 1.8 min.", "r²SCAN single point, 7 runs (47 atoms, 1 k-point, spin-polarised): 30 to 37 s each on 4 vCPUs (AMD EPYC), summing to 4.0 min.", "Together these used 2.6 vCPU-hours."]}}